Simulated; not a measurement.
{"subject": "Segregation of O to the coincidence interface of Mo(110) with Al-terminated α-Al2O3(0001)", "series": ["Guests at the coincidence interface of Mo(110) with Al-terminated α-Al2O3(0001), in which the guest changes", "O at the interfaces of Mo (bcc), in which the other material or the faces that meet changes"], "method": "Plane-wave PAW r²SCAN, at a cutoff of 540 eV, with no spin–orbit coupling, zero-point energy or entropy. The periodic cell has 150 sites and one guest for every 0.77 nm² of the interface, 8.2 Å from its images. Its size is fixed, and its second interface, whose atoms are held, is 13.8 Å away across the Mo. The learned potential PET-MAD proposed forms at the interface from 86 starts. r²SCAN relaxed 7 of those forms, mostly the likeliest to be lowest. The perfect crystal, in a cell of 128 sites, was searched likewise. The starts had the guest both on sites and in holes, and an atom that it replaces goes to the perfect crystal. A guest beside a vacancy wasn't tried, and a large one may lie lower there. Nor was it tried on the sites of the Al2O3 or inside that, where it may lie lower. Relaxations ran to 0.015 eV/Å, looser than the program's default, on 5 k-points with a Gaussian smearing of 0.25 eV. Each energy is a single point on 31 k-points, at a smearing of 0.15 eV, with a search for lower electronic states, extrapolated to no smearing. In those the program solves a few k-points and interpolates to the rest, which isn't its default, and the search's trials take a coarser mesh. The other cells' meshes are about as dense. The other methods are such single points on r²SCAN's lowest structures, scaled to their own volume of Mo: PBEsol (510 eV, lengths × 0.9932) and RPBE (510 eV, lengths × 1.008). Neighbours are an element's atoms up to 1.25 times as far as its nearest. A segregation energy is a form's energy less that of the guest's lowest form in the perfect crystal, so a negative one means that the interface binds it. Whether the guest would dissolve or precipitate isn't tested.", "known_errors": "In our tests on 6 cases at interfaces, twice the area moved the lowest segregation energy by 0.04 eV on average (8% of the mean size, and at most 0.11 eV), and the change in the work of separation by 0.07 eV on average (8% of the mean size, and at most 0.18 eV). Harder searches on other potentials found a form over 0.05 eV lower, in the bulk or at the interface, in none of 20 random cases, and on the faces in 4 of 20. None of those tests had a compound wire or SiO2. ", "lab_check": "Too few measurements could be compared to pass or fail our segregation energies at interfaces. Against the only one, a loosely measured enthalpy at Al's interface with Al₂O₃, r²SCAN bound the guest too weakly, by 57% of the measured size.", "clean_interface": {"method": "r²SCAN", "surface_cells_of_wire_and_partner": [11, 4], "angle_between_their_shortest_lattice_vectors_deg": 7.1, "wire_strain_percent": 0, "partner_principal_strains_percent": [2.4, -3.9], "wire_thickness_A": 13.8, "partner_thickness_A": 10.2, "wire_atoms_in_a_full_layer": 11, "wire_atoms_added_at_the_interface": 4, "wires_outer_layers": [{"atoms": 4, "spacing_from_the_partners_first_layer_A": 0.72}, {"atoms": 11, "spacing_from_the_partners_first_layer_A": 2.68}], "pairs_across_the_interface": {"Mo-Al": {"shortest_A": 2.71, "within_3.3_A": {"pairs_per_nm2": 31.1, "mean_A": 3.03}}, "Mo-O": {"shortest_A": 1.98, "within_2.64_A": {"pairs_per_nm2": 14.2, "mean_A": 2.2}}}, "work_of_separation_J_m2": 2.13, "parted_face": "The faces keep the interface's own arrangement or number of atoms, so they aren't both perfect.", "work_of_adhesion_against_a_perfect_face_J_m2": 1.45, "work_of_parting_one_layer_within_the_wire_J_m2": 5.92, "found_by": "learned potentials' searches over translations and the number of the wire's atoms, with the lowest forms relaxed in r²SCAN. The orientation and termination were chosen, and the interface was kept sharp.", "works_between_the_materials": "They're of this form in a slab with the oxide's far face bare, since a second interface raises them."}, "in_the_perfect_crystal": [{"form": "interstitial", "r²SCAN": {"nearest_site_of_the_clean_cell_A": 1.61, "guest_to_neighbours_A": {"Mo": [1.93, 1.93, 2.07, 2.07]}, "guest_Voronoi_volume_A3": 9.9, "largest_move_of_the_host_A": 0.32, "guest_Bader_charge_e": -1.27}}, {"form": "in place of Mo", "r²SCAN": {"site_without_the_guest": {"neighbours": "14 Mo at a mean 2.91 Å", "Voronoi_volume_A3": 15.6}, "guest_off_that_site_A": 1.3, "guest_to_neighbours_A": {"Mo": [2.03, 2.18, 2.18, 2.19, 2.19]}, "guest_Voronoi_volume_A3": 13.4, "largest_move_of_the_host_A": 0.18, "guest_Bader_charge_e": -1.2, "above_the_lowest_eV": 0.32}}], "at_the_interface": [{"form": "interstitial, 0.3 Å from the plane", "such_places_per_nm2": 1.3, "r²SCAN": {"nearest_site_of_the_clean_cell_A": 1.69, "guest_to_neighbours_A": {"Al": [1.81], "Mo": [2.04, 2.17, 2.18]}, "guest_Voronoi_volume_A3": 13.3, "largest_move_of_the_host_A": 0.18, "guest_Bader_charge_e": -1.39, "segregation_energy_eV": -4.06}}, {"form": "interstitial, 0.3 Å from the plane", "such_places_per_nm2": 1.3, "r²SCAN": {"nearest_site_of_the_clean_cell_A": 1.89, "guest_to_neighbours_A": {"Al": [1.91], "Mo": [2.12, 2.15, 2.2, 2.23], "O": [2.6, 2.76, 2.87]}, "guest_Voronoi_volume_A3": 11.3, "largest_move_of_the_host_A": 0.12, "guest_Bader_charge_e": -1.38, "segregation_energy_eV": -3.46}}, {"form": "interstitial, 0.3 Å from the plane", "such_places_per_nm2": 1.3, "r²SCAN": {"nearest_site_of_the_clean_cell_A": 1.81, "guest_to_neighbours_A": {"Al": [1.89], "Mo": [2.0, 2.16, 2.2], "O": [2.54, 3.13]}, "guest_Voronoi_volume_A3": 13.4, "largest_move_of_the_host_A": 0.21, "guest_Bader_charge_e": -1.36, "segregation_energy_eV": -3.43}}, {"form": "interstitial, 0.2 Å from the plane", "such_places_per_nm2": 1.3, "r²SCAN": {"nearest_site_of_the_clean_cell_A": 1.81, "guest_to_neighbours_A": {"Al": [1.88], "Mo": [2.06, 2.08, 2.2, 2.46], "O": [2.39]}, "guest_Voronoi_volume_A3": 11.8, "largest_move_of_the_host_A": 0.25, "guest_Bader_charge_e": -1.39, "segregation_energy_eV": -3.39}}, {"form": "interstitial, 0.2 Å from the plane", "such_places_per_nm2": 1.3, "r²SCAN": {"nearest_site_of_the_clean_cell_A": 1.43, "guest_to_neighbours_A": {"Al": [1.79], "Mo": [2.07, 2.27, 2.27, 2.27]}, "guest_Voronoi_volume_A3": 12.5, "largest_move_of_the_host_A": 0.39, "guest_Bader_charge_e": -1.42, "segregation_energy_eV": -3.32}}, {"form": "interstitial, 0.3 Å from the plane", "such_places_per_nm2": 1.3, "r²SCAN": {"nearest_site_of_the_clean_cell_A": 1.96, "guest_to_neighbours_A": {"Al": [1.91], "Mo": [2.07, 2.07, 2.34], "O": [2.53, 2.81, 2.96]}, "guest_Voronoi_volume_A3": 12.3, "largest_move_of_the_host_A": 0.16, "guest_Bader_charge_e": -1.38, "segregation_energy_eV": -3.24}}], "lowest_form": {"segregation_energy_eV": {"r²SCAN": -4.06, "PBEsol": -3.75, "RPBE": -3.76}, "agreement": "The methods agree on the sign. In r²SCAN, PBEsol and RPBE the interface binds the guest. They span 0.31 eV, or 8% of the largest."}, "cohesion": {"method": "The cell is parted between its two materials by 13 Å of vacuum, with a dipole correction, and relaxed. The change in the work of separation is the guest's energy on the faces less that in its lowest form at the interface (Rice and Wang's measure), so a positive one strengthens it and a negative one embrittles it. This is ideal brittle parting, with no plasticity, and it matters only as far as the guest gathers there. r²SCAN relaxed 8 of the potential's forms on the faces. Places that would also send a loosely bound Mo atom of the face to the perfect crystal aren't counted. The two materials stay joined at the cell's second interface.", "lab_check": "This sort missed its lab check, of the sign of a guest's effect on adhesion. With the guest in the lowest form that counted on either face, r²SCAN (in some cases r²SCAN+rVV10) had the right sign in 12 of 13 cases where it lowers a measured adhesion, and in 6 of 11 where it raises one (3 of 11 before we found values on oxides' faces unsound, and stopped counting them). With the guest kept on the wire's face those were 9 of 13 and 9 of 11. Most of the measurements are loose, and a bare face can be far more reactive than a real one.", "with_the_guest_on_the_face_of_the_wire": {"form": "added, 0.6 Å beneath the outermost plane of the face of Mo, which is only of adatoms, though open to the vacuum", "r²SCAN": {"guest_to_neighbours_A": {"Mo": [2.09, 2.11, 2.16, 2.31]}, "largest_move_of_the_host_A": 0.12, "guest_Bader_charge_e": -1.19, "change_in_work_function_eV": 0.01, "segregation_energy_eV": -3.67}}, "with_the_guest_on_the_face_of_the_other_material": {"form": "added, 1.3 Å beyond the outermost plane of the face of Al2O3", "r²SCAN": {"guest_to_neighbours_A": {"O": [1.53], "Al": [1.77]}, "largest_move_of_the_host_A": 0.37, "guest_Bader_charge_e": -0.71, "change_in_work_function_eV": 0.24, "segregation_energy_eV": 1.0}, "change_in_work_of_separation_eV_per_guest": {"r²SCAN": 5.06, "PBEsol": 4.69, "RPBE": 4.43}}}, "structure": {"about": "The lowest form at the interface, relaxed in r²SCAN, in Å, from the guest outwards. The interface is normal to z.", "cell": [[6.367, 5.145, 0.0], [-5.457, 7.718, 0.0], [0.177, 0.092, 24.071]], "atoms": "O 0.00 0.00 0.00; Al -0.54 0.29 1.70; Mo -1.22 0.85 -1.40; Mo 1.63 0.78 -1.20; Mo -0.18 -1.76 -1.27; O 0.13 -1.17 2.37; O -0.04 1.83 2.34; O -2.27 0.24 2.20; O 2.24 0.64 2.20; Mo -1.07 -3.12 0.65; Mo 2.58 -1.86 -1.38; Mo -3.04 1.61 0.63; Mo 2.67 2.19 0.68; Al 3.31 -0.46 1.12; Mo 0.73 3.34 -1.32; Mo 0.71 -0.51 -3.57; Mo -2.92 -1.80 -1.35; Al 1.65 -0.80 3.26; O 2.66 -1.92 2.14; O -1.96 -2.57 2.33; Mo -0.20 2.04 -3.52; Mo -2.01 3.31 -1.28; Mo -2.01 -0.53 -3.55; Mo -3.93 0.70 -1.39; Al 2.01 -3.46 1.42; Al 1.37 1.96 3.55; Al -0.49 -2.47 3.58; O 0.35 -3.79 2.19; Al -2.89 -1.32 3.20; O -2.65 2.85 2.31; O 1.97 3.44 2.22; Al -1.03 3.09 3.19; O 0.84 0.39 4.46; Mo 4.36 0.75 -1.34; Mo 0.79 -4.35 -1.37; Mo 2.53 2.04 -3.54; Mo -1.11 -3.10 -3.55; O -1.49 -1.19 4.48; Mo 3.43 -0.53 -3.52; Mo 1.61 -3.08 -3.54; Al 0.95 4.67 1.40; Al -3.16 1.38 3.59; O -1.62 1.70 4.46; O 1.11 -2.20 4.44; Mo -2.94 2.07 -3.58; O -0.52 4.57 2.33; O -4.65 1.15 2.21; O 4.77 -0.51 2.21; Al -0.77 0.31 5.36; O 3.11 -0.62 4.43; O 0.37 3.26 4.47; Mo -0.14 -5.54 0.63; O -3.74 -0.19 4.37; Al 4.15 -1.95 3.51; O 2.92 2.35 4.44; Mo -1.13 0.76 -5.77; Mo -1.12 4.61 -3.56; Mo -0.22 5.87 -1.25; Mo 1.61 0.76 -5.75; Mo 1.58 4.61 -3.54; Mo -0.20 -1.81 -5.77; O -1.01 -4.06 4.43; Al 1.71 -0.80 5.85; Al -0.21 -5.25 3.32; O -1.91 4.26 4.41; Mo 2.53 -1.81 -5.77; Al 3.76 0.94 5.31; Al -1.00 3.06 5.82; Al -2.83 -1.46 5.84; O -4.21 2.63 4.45; Mo 0.71 3.32 -5.77; Mo -0.22 -5.67 -3.56; Al 1.98 -3.55 5.32; O 0.09 -0.92 6.65; Mo -2.94 -1.81 -5.77; O -0.17 1.64 6.63; Mo -2.01 3.34 -5.76; O -2.18 0.09 6.64; Mo -3.85 0.75 -5.78; O 2.39 0.73 6.64; Al 1.05 4.80 5.31; Mo 4.34 0.76 -5.77; Mo 0.70 -4.38 -5.78; O 2.57 -2.18 6.63; O -1.99 -2.84 6.66; O 0.57 -3.75 6.61; O 0.20 6.21 4.45; O -2.63 2.96 6.61; O 1.93 3.58 6.64; Al -0.10 -5.30 5.88; Al -0.76 0.25 7.94; Mo 0.71 -0.53 -7.99; Al 1.35 1.97 7.67; O -0.34 4.61 6.59; Al -0.45 -2.49 7.67; O 4.64 -0.25 6.64; O -4.69 1.00 6.60; Mo -0.21 5.90 -5.76; Mo -2.02 -0.53 -7.99; Mo -0.20 2.05 -8.00; Al -3.20 1.34 7.66; Mo 2.53 2.05 -8.00; Mo -1.12 -3.10 -8.00; Mo 3.43 -0.52 -7.98; Mo 1.62 -3.11 -7.99; Mo -2.93 2.04 -7.99; O 0.77 0.53 8.80; Al 3.82 0.91 7.94; Al 4.11 -1.85 7.65; Al 2.00 -3.61 7.89; O -1.30 -1.24 8.81; O -1.74 1.51 8.78; O 1.05 -2.37 8.77; Al 1.06 4.73 7.89; Mo -1.11 4.61 -8.00; O 0.49 3.22 8.72; Mo 1.62 4.61 -7.99; O 3.33 -0.59 8.85; Al 1.68 -0.85 9.35; O 2.82 2.12 8.87; O -3.82 -0.09 8.82; O -1.03 -3.89 8.83; Mo -0.20 -5.67 -7.99; Al -1.11 3.04 9.34; Al -2.93 -1.47 9.37; O -4.01 2.61 8.73; O -1.95 4.45 8.78; Mo -1.12 0.77 -10.20; Mo 1.65 0.76 -10.21; Mo -0.20 -1.83 -10.21; O 0.13 6.03 8.70; Mo 2.53 -1.81 -10.24; Al -0.17 -5.33 9.35; Mo 0.73 3.32 -10.25; Mo -2.91 -1.82 -10.27; Mo -3.81 0.74 -10.23; Mo -2.03 3.32 -10.26; Mo 0.73 -4.37 -10.20; Mo 4.33 0.76 -10.25; Mo -0.23 5.87 -10.18; Mo -1.77 -0.45 11.73; Mo 0.89 -0.40 11.84; Mo 0.00 2.15 11.76; Mo -0.91 -3.10 11.60; Mo 2.70 2.12 11.63; Mo -2.78 2.11 11.64; Mo 3.61 -0.47 11.60; Mo 1.76 -3.01 11.65; Mo -4.54 -0.41 11.66; Mo -0.92 4.72 11.71; Mo -0.02 -5.61 11.92"}, "run_times": ["relaxations with the learned potential PET-MAD, which propose the guest's sites, 4 runs (128 to 150 atoms): 157 to 465 s each on 16 vCPUs (AMD EPYC).", "r²SCAN relaxation, 16 runs (128 to 151 atoms): 162 to 851 s each on 8 vCPUs (AMD EPYC, Intel Xeon).", "r²SCAN single point, with a search for lower electronic states, in the DFT code, 9 runs (128 to 151 atoms): 34 to 62 s each on one H200.", "PBEsol stresses of the perfect crystal, for its lattice, in the DFT code (1 atoms): 5 s on 16 vCPUs (AMD EPYC).", "PBEsol single point, with a search for lower electronic states, in the DFT code, 7 runs (128 to 151 atoms): 28 to 36 s each on one H200.", "RPBE stresses of the perfect crystal, for its lattice, in the DFT code (1 atoms): 4 s on 16 vCPUs (AMD EPYC).", "RPBE single point, with a search for lower electronic states, in the DFT code, 6 runs (128 to 151 atoms): 19 to 38 s each on one H200.", "r²SCAN single point, with a search for lower electronic states, in the DFT code, 5 runs (150 to 151 atoms): 799 to 1,100 s each on 16 vCPUs (AMD EPYC, Intel Xeon).", "RPBE single point, with a search for lower electronic states, in the DFT code, 2 runs (151 atoms): 480 to 490 s each on 16 vCPUs (AMD EPYC).", "r²SCAN relaxation, 4 runs (150 to 151 atoms): 16 to 23 s each on one H200.", "r²SCAN relaxation (149 atoms): 288 s on 16 vCPUs (AMD EPYC).", "r²SCAN relaxation, 8 runs (150 to 151 atoms): 17 to 25 s each on one H100.", "r²SCAN single point, with a search for lower electronic states, in the DFT code (151 atoms): 57 s on one H100.", "PBEsol single point, with a search for lower electronic states, in the DFT code (151 atoms): 2,140 s on 16 vCPUs (Intel Xeon)."]}